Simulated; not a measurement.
{"material": "amorphous SiO₂/largely crystalline HfO₂ with an oxide layer of 50% Ac and 50% Ge", "family": "dipole layers between amorphous silica and largely crystalline hafnia", "design": {"dopant": "Ge", "codopant": "Ac", "share": 50}, "added_cations_1e14_per_cm2": {"Ac": 3.63, "Ge": 3.63}, "method": "Learned potentials made this structure. NEP89 quenched the two films, and PET-MAD relaxed them, and then, with every mass set to 25 u, melted the middle of the stack at 5000 K, held it at 3200 K for 4.5 ps, cooled it to 1400 K in 9 ps and then to 100 K, and relaxed it. r²SCAN at 500 eV (PAW, Γ point, dipole correction) then relaxed it for up to 12 steps, towards 0.12 eV/Å. Atoms tagged 0 stayed where the potentials put them, and those tagged 2 moved as one body. The undoped stacks' and crystalline oxides' values were calculated beforehand in the DFT code, with the same PAW files. A threshold shift is the vacuum step of a blank, which is the same stack with a layer of HfO₂, less this stack's.", "check_against_measurements": "This method missed its check: for six elements, differences between mean shifts were 0.32 V off, where 0.25 was allowed and predicting no change gives 0.44. That supports a large change's direction, and not its size. The other quantities are unchecked. No measured shift was compared for Ac. No measured shift was compared for Ge.", "limits": "There is no silicon channel, gate metal or fixed charge, and the layer was put at the interface by hand. The potentials have no explicit long-range electrostatics. PET-MAD's energies favour large dipoles more than r²SCAN's do, so it probably exaggerates differences between layers. The slab's free faces can set its gap. The melt's height is fixed by an assumed volume for each oxide, which the added thickness mostly repeats.", "note": "This is one small glass. Its step scatters from glass to glass by 0.6 to 1.2 V, depending on the layer, so only the mean of many is a prediction. A state's shares are as the DFT code divides it among the atoms, and another division would give other shares.", "zero_of_the_shifts": "The blank only adds HfO₂ to HfO₂, which should shift nothing, yet its vacuum step lies 0.26 ± 0.05 V from that of the stack with no layer, for an unknown cause. So the zero of these shifts is unsure by about that much, and those from the blank were mostly more negative than the measured ones.", "threshold_shift_of_all_cells_V": {"mean": -0.442, "standard_error": 0.082, "cells": 124, "mean_from_the_stack_with_no_layer": -0.177}, "r2SCAN": {"vacuum_step_hafnia_less_silica_eV": -1.653, "slab_gap_eV": 3.827, "highest_filled_state_shares": {"Si": 0.0, "O": 0.96, "Hf": 0.02, "Ge": 0.0, "Ac": 0.02}, "lowest_empty_state_shares": {"Si": 0.0, "O": 0.41, "Hf": 0.57, "Ge": 0.0, "Ac": 0.01}, "threshold_shift_V": 0.026, "largest_force_left_eV_per_angstrom": 0.075, "dopants": {"Ac": {"effective_coordination_number": 5.35, "oxygen_bond_angstrom": 2.511, "share_of_its_oxygens_on_Si": 0.21, "share_of_its_oxygens_on_Hf": 0.63}, "Ge": {"effective_coordination_number": 3.97, "oxygen_bond_angstrom": 1.755, "share_of_its_oxygens_on_Si": 0.36, "share_of_its_oxygens_on_Hf": 0.36}}, "Si_O_Si_bridges": 44, "oxygens_on_one_Si": 8, "O_O_bonds": 0}, "structure_from_the_learned_potentials": {"cell_angstrom": [10.5, 10.5, 30.0], "elements": "Si Si O O Si O O Si O Si Si Si O O O O Si Si O O O O Si O O O O O Si O Si O O O O O Si O Si O Si O O O O O O O O O Si O Si Si Si Si O Si O O O O O Si Si O O O O O O Si O O O O O O Hf O O O O O Hf O O Hf O Hf O O Hf O O O Hf Hf O Hf Hf O O Hf O O O O Hf Hf O Hf Hf Hf O O O O Hf O O O O O O O Hf O Hf Hf O O Hf O O O O Hf Hf Hf O Hf O O O Ge Ac Ge O Ac Ac O O Ge Ac O Ge O O O O O O O O O", "tags": "1001111011100101110100101010010110101001110001111110100011100001001110101122122121122222211111211212222112122221212111122211111121222121212111221111111111111111111111", "positions_angstrom": [[8.082, 3.441, 13.871], [10.06, 7.42, 6.493], [2.42, 7.739, 7.631], [3.938, 8.237, 9.922], [0.6, 8.483, 13.62], [9.353, 2.952, 12.978], [4.982, 6.309, 11.442], [6.4, 3.985, 7.039], [6.716, 0.68, 11.322], [1.89, 0.694, 12.424], [6.899, 0.812, 12.937], [7.18, 6.887, 6.186], [9.618, 8.591, 7.545], [3.456, 0.57, 12.754], [2.889, 2.609, 8.555], [0.97, 8.96, 9.914], [0.066, 4.784, 10.438], [7.761, 3.766, 9.773], [6.654, 5.325, 6.097], [0.628, 3.572, 9.554], [2.307, 5.9, 5.836], [6.117, 7.909, 5.456], [5.109, 4.653, 11.334], [0.992, 3.598, 7.029], [4.045, 4.255, 10.194], [8.722, 7.001, 5.627], [0.429, 6.325, 10.081], [6.251, 1.048, 8.603], [8.091, 9.01, 7.909], [8.171, 2.169, 9.812], [3.432, 8.661, 8.481], [1.708, 0.723, 10.82], [1.2, 9.934, 13.161], [0.709, 1.144, 8.477], [6.526, 4.107, 10.762], [4.889, 4.062, 7.609], [0.391, 3.397, 13.044], [2.571, 5.163, 8.31], [4.986, 8.916, 6.081], [2.393, 7.164, 11.568], [1.482, 10.478, 9.403], [0.026, 7.869, 12.21], [0.806, 8.001, 5.589], [0.138, 6.085, 7.254], [6.625, 2.439, 6.458], [5.726, 0.023, 13.73], [6.961, 2.325, 13.546], [0.196, 2.014, 16.089], [0.707, 4.524, 11.93], [8.97, 4.648, 10.376], [3.97, 7.558, 11.35], [2.778, 10.134, 8.474], [0.943, 7.629, 10.89], [1.266, 2.675, 8.364], [3.678, 4.028, 8.675], [6.469, 0.862, 6.978], [4.626, 4.107, 12.728], [4.254, 9.863, 13.484], [8.573, 3.608, 15.433], [7.447, 4.266, 8.238], [7.717, 10.283, 6.922], [4.834, 8.659, 7.687], [3.55, 8.438, 5.394], [7.316, 0.757, 9.803], [1.484, 5.181, 7.084], [7.299, 7.582, 7.672], [1.352, 2.124, 12.962], [7.988, 9.79, 9.388], [7.64, 4.938, 13.428], [5.354, 0.035, 6.053], [4.409, 8.588, 12.491], [2.321, 7.546, 6.016], [4.94, 10.424, 19.522], [3.204, 1.037, 16.986], [3.634, 4.371, 24.555], [6.08, 7.866, 24.602], [7.419, 0.512, 20.898], [6.4, 6.114, 22.79], [7.516, 0.866, 23.07], [10.276, 4.552, 20.208], [3.679, 6.111, 22.594], [2.491, 9.191, 18.391], [2.326, 7.885, 21.02], [8.933, 9.613, 22.593], [7.517, 4.365, 23.076], [8.887, 7.866, 24.551], [3.633, 0.867, 24.545], [2.268, 7.863, 23.072], [6.075, 0.861, 24.595], [1.366, 4.285, 18.973], [5.656, 2.524, 19.579], [0.649, 2.398, 19.078], [9.234, 9.682, 20.441], [9.836, 8.55, 17.583], [8.881, 0.868, 24.547], [3.682, 9.377, 14.883], [9.112, 6.21, 20.517], [10.181, 6.114, 24.179], [10.125, 7.907, 20.239], [2.268, 4.365, 23.076], [4.933, 9.612, 24.174], [6.398, 2.616, 22.788], [1.153, 9.614, 22.792], [4.308, 2.66, 17.031], [3.142, 3.251, 18.633], [6.079, 4.361, 24.606], [0.408, 4.758, 17.147], [8.927, 2.619, 22.594], [4.93, 6.112, 24.182], [2.265, 0.866, 23.074], [3.678, 2.622, 22.596], [6.69, 4.431, 19.294], [7.52, 7.863, 23.076], [3.868, 2.758, 20.469], [1.149, 6.113, 22.785], [10.365, 0.671, 21.033], [3.682, 3.624, 15.537], [7.969, 6.129, 18.83], [9.606, 2.376, 20.302], [8.885, 4.371, 24.552], [3.681, 9.611, 22.59], [1.148, 2.614, 22.785], [2.782, 0.988, 20.794], [4.704, 7.932, 20.266], [2.483, 4.315, 20.911], [7.661, 7.922, 21.017], [3.156, 9.547, 20.21], [7.29, 9.378, 18.844], [10.18, 9.613, 24.181], [3.515, 6.244, 20.483], [0.83, 7.862, 24.602], [0.824, 0.866, 24.603], [4.93, 2.614, 24.181], [4.968, 4.862, 20.271], [0.828, 4.362, 24.602], [7.71, 4.589, 21.005], [3.637, 7.865, 24.544], [6.187, 9.214, 20.537], [10.179, 2.614, 24.179], [8.0, 7.82, 17.435], [2.282, 6.088, 18.9], [7.031, 1.139, 18.794], [6.404, 9.612, 22.782], [8.927, 6.116, 22.593], [8.07, 2.904, 18.96], [7.315, 6.3, 14.462], [4.778, 9.66, 16.869], [10.284, 3.644, 15.908], [5.62, 6.072, 14.933], [0.845, 0.493, 17.588], [3.164, 5.308, 14.052], [8.263, 6.509, 15.916], [9.906, 8.82, 14.689], [5.132, 6.038, 16.66], [1.249, 7.269, 16.921], [9.099, 0.671, 18.908], [8.195, 9.12, 14.419], [3.458, 6.387, 16.384], [0.677, 4.223, 14.445], [8.25, 0.031, 13.399], [1.518, 7.451, 14.446], [5.626, 4.54, 17.455], [7.502, 7.763, 13.523], [5.994, 1.36, 17.109], [5.859, 7.398, 17.464], [7.394, 9.206, 15.973]]}, "structure_after_r2SCAN": {"cell_angstrom": [10.5, 10.5, 30.0], "elements": "Si Si O O Si O O Si O Si Si Si O O O O Si Si O O O O Si O O O O O Si O Si O O O O O Si O Si O Si O O O O O O O O O Si O Si Si Si Si O Si O O O O O Si Si O O O O O O Si O O O O O O Hf O O O O O Hf O O Hf O Hf O O Hf O O O Hf Hf O Hf Hf O O Hf O O O O Hf Hf O Hf Hf Hf O O O O Hf O O O O O O O Hf O Hf Hf O O Hf O O O O Hf Hf Hf O Hf O O O Ge Ac Ge O Ac Ac O O Ge Ac O Ge O O O O O O O O O", "tags": "1001111011100101110100101010010110101001110001111110100011100001001110101122122121122222211111211212222112122221212111122211111121222121212111221111111111111111111111", "positions_angstrom": [[8.059, 3.428, 13.85], [10.06, 7.42, 6.493], [2.42, 7.739, 7.631], [3.945, 8.181, 9.896], [0.563, 8.488, 13.619], [9.337, 2.943, 12.963], [4.93, 6.271, 11.493], [6.4, 3.985, 7.039], [6.745, 0.651, 11.317], [1.867, 0.69, 12.426], [6.9, 0.787, 12.936], [7.18, 6.887, 6.186], [9.618, 8.591, 7.545], [3.44, 0.555, 12.689], [2.889, 2.609, 8.555], [0.962, 8.949, 9.887], [0.067, 4.782, 10.445], [7.76, 3.767, 9.774], [6.654, 5.325, 6.097], [0.632, 3.574, 9.554], [2.307, 5.9, 5.836], [6.117, 7.909, 5.456], [5.103, 4.619, 11.35], [0.992, 3.598, 7.029], [4.053, 4.25, 10.185], [8.722, 7.001, 5.627], [0.427, 6.323, 10.09], [6.251, 1.048, 8.603], [8.091, 9.01, 7.909], [8.173, 2.169, 9.804], [3.432, 8.661, 8.481], [1.653, 0.706, 10.823], [1.165, 9.95, 13.187], [0.709, 1.144, 8.477], [6.527, 4.106, 10.76], [4.889, 4.062, 7.609], [0.372, 3.386, 13.047], [2.571, 5.163, 8.31], [4.986, 8.916, 6.081], [2.373, 7.206, 11.574], [1.47, 10.472, 9.399], [-0.014, 7.908, 12.192], [0.806, 8.001, 5.589], [0.138, 6.085, 7.254], [6.625, 2.439, 6.458], [5.708, 0.024, 13.709], [6.953, 2.31, 13.505], [0.128, 1.962, 16.065], [0.703, 4.514, 11.935], [8.972, 4.646, 10.37], [3.959, 7.545, 11.347], [2.778, 10.134, 8.474], [0.922, 7.64, 10.891], [1.266, 2.675, 8.364], [3.678, 4.028, 8.675], [6.469, 0.862, 6.978], [4.626, 4.036, 12.726], [4.249, 9.864, 13.434], [8.519, 3.575, 15.42], [7.447, 4.266, 8.238], [7.717, 10.283, 6.922], [4.834, 8.659, 7.687], [3.55, 8.438, 5.394], [7.324, 0.756, 9.8], [1.484, 5.181, 7.084], [7.299, 7.582, 7.672], [1.351, 2.127, 12.962], [8.0, 9.792, 9.379], [7.644, 4.944, 13.439], [5.354, 0.035, 6.053], [4.447, 8.606, 12.429], [2.321, 7.546, 6.016], [4.771, 10.334, 19.568], [3.035, 0.986, 17.04], [3.403, 4.3, 24.65], [5.849, 7.794, 24.698], [7.192, 0.422, 21.001], [6.168, 6.042, 22.886], [7.285, 0.795, 23.166], [10.052, 4.491, 20.286], [3.448, 6.039, 22.69], [2.312, 9.124, 18.446], [2.119, 7.824, 21.11], [8.702, 9.542, 22.689], [7.286, 4.294, 23.172], [8.656, 7.795, 24.646], [3.402, 0.795, 24.641], [2.037, 7.792, 23.167], [5.844, 0.79, 24.691], [1.144, 4.224, 19.05], [5.401, 2.46, 19.64], [0.422, 2.341, 19.128], [9.009, 9.61, 20.521], [9.714, 8.484, 17.727], [8.65, 0.797, 24.642], [3.643, 9.368, 14.806], [8.879, 6.138, 20.61], [9.95, 6.042, 24.275], [9.89, 7.831, 20.411], [2.037, 4.294, 23.172], [4.702, 9.54, 24.269], [6.167, 2.545, 22.883], [0.922, 9.543, 22.888], [4.12, 2.602, 17.152], [2.908, 3.179, 18.732], [5.848, 4.29, 24.701], [0.28, 4.675, 17.19], [8.696, 2.548, 22.689], [4.699, 6.041, 24.277], [2.034, 0.794, 23.17], [3.447, 2.55, 22.691], [6.465, 4.374, 19.406], [7.288, 7.792, 23.171], [3.632, 2.712, 20.552], [0.918, 6.042, 22.88], [10.161, 0.59, 21.103], [3.548, 3.618, 15.671], [7.77, 6.057, 18.916], [9.401, 2.293, 20.357], [8.654, 4.3, 24.647], [3.45, 9.54, 22.685], [0.917, 2.543, 22.88], [2.599, 0.906, 20.882], [4.486, 7.854, 20.345], [2.237, 4.256, 21.006], [7.424, 7.82, 21.116], [2.964, 9.472, 20.252], [7.144, 9.291, 18.956], [9.949, 9.542, 24.276], [3.28, 6.178, 20.561], [0.599, 7.79, 24.697], [0.593, 0.794, 24.699], [4.699, 2.543, 24.276], [4.732, 4.782, 20.393], [0.597, 4.29, 24.698], [7.463, 4.553, 21.116], [3.406, 7.793, 24.64], [5.985, 9.122, 20.605], [9.948, 2.543, 24.274], [7.881, 7.773, 17.521], [2.099, 6.011, 18.953], [6.797, 1.073, 18.898], [6.173, 9.541, 22.878], [8.696, 6.045, 22.689], [7.82, 2.845, 19.101], [7.291, 6.245, 14.547], [4.617, 9.603, 16.864], [10.226, 3.59, 15.9], [5.616, 5.915, 15.028], [0.626, 0.409, 17.625], [3.153, 5.265, 14.056], [8.244, 6.481, 15.996], [9.879, 8.794, 14.723], [5.019, 6.003, 16.716], [1.096, 7.173, 16.891], [8.876, 0.634, 19.001], [8.152, 9.097, 14.495], [3.385, 6.459, 16.374], [0.632, 4.203, 14.457], [8.227, -0.01, 13.444], [1.473, 7.427, 14.41], [5.414, 4.529, 17.591], [7.422, 7.737, 13.637], [5.821, 1.312, 17.197], [5.763, 7.37, 17.494], [7.376, 9.199, 16.059]]}, "run_times": ["melt and quench of 2 cells with the learned potential PET-MAD, 64 runs (166 atoms): 2,563 to 6,130 s each on 4 vCPUs (AMD EPYC, Intel Xeon).", "r²SCAN relaxation, 128 runs (166 atoms): 280 to 3,673 s each on 16 vCPUs (AMD EPYC, Intel Xeon).", "HSE06 single point, 4 runs (166 atoms): 729 to 1,142 s each on 16 vCPUs (AMD EPYC)."]}